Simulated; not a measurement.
{"formula": "Li2ZnGe", "space_group": "F-43m", "property": "relaxed structure and ground state", "method": {"name": "MS2", "program": "VASP 6.6.1", "in_general": "The crystal is relaxed with density functional theory in VASP, a plane-wave PAW code, using MS2, a meta-GGA functional, with spin. DFT starts from a learned potential's guess (PET-MAD or PET-OMat) where that lies near the starting structure, and from the starting structure too where the guess goes far. A few collinear magnetic orders are tried wherever a moment survives, and the relaxation keeps the starting symmetry unless such an order lowers it. All this is at 0 K, for perfectly ordered crystals, without zero-point energy, spin–orbit coupling, a Hubbard U or long-range dispersion forces. VASP gives the energies, forces and stresses, and our own optimiser moves the atoms and the cell, with the stress corrected for the finite cutoff. In our tests, runs on one structure settled in states up to 0.17 eV per atom apart, and volumes were up to 8% too small."}, "structure": {"cell": {"a": 6.058}, "sites": [["Li", "4a", 0, 0, 0], ["Li", "4c", 0.25, 0.25, 0.25], ["Zn", "4b", 0.5, 0.5, 0.5], ["Ge", "4d", 0.75, 0.75, 0.75]], "relaxed_in": "MS2", "starting_structure": "a measured one from the Crystallography Open Database", "before_relaxation": {"space_group": "F-43m", "cell": {"a": 6.114}, "sites": [["Li", "4a", 0, 0, 0], ["Li", "4c", 0.25, 0.25, 0.25], ["Zn", "4b", 0.5, 0.5, 0.5], ["Ge", "4d", 0.75, 0.75, 0.75]]}}, "values": {"volume_Å3_per_atom": 13.9, "density_g_per_cm3": 4.54, "formation_energy_eV_per_atom": -0.318, "band_gap_eV": 0.0, "magnetic_order": "none"}, "measured": ["Measured at an unlisted temperature: a = 6.114 Å (Solid State Sciences 8, 208, 2006; COD 1528672). The relaxed volume is 2.7% smaller."], "notes_on_the_results": {"notes": ["Relaxed Li₂ZnGe: space group F-43m, 4 atoms in the primitive cell, 13.90 Å³ per atom, 4.54 g/cm³", "Neighbours: Li1 has 4 Li at 2.62 Å, 4 Ge at 2.62 Å and 6 Zn at 3.03 Å. Li2 has 4 Zn at 2.62 Å, 4 Li at 2.62 Å and 6 Ge at 3.03 Å. Zn has 10 Li (4 at 2.62 and 6 at 3.03 Å) and 4 Ge at 2.62 Å. Ge has 10 Li (4 at 2.62 and 6 at 3.03 Å) and 4 Zn at 2.62 Å.", "Formation energy: −0.318 eV per atom, from bcc Li (space group Im-3m), hcp Zn (space group P6_3/mmc) and Ge (space group Fd-3m).", "Magnetism: no moments survive from a start with parallel spins.", "Band gap (MS2): none, or under 0.05 eV, as the valence and conduction bands touch or nearly do. The density of states at the Fermi level, averaged over about 0.1 eV, is 0.02 per eV per atom."]}, "run_times": {"this_calculation": ["VASP, MS2 single point (4 atoms, 5×5×5 k-mesh, spin-polarised, light settings): 46 s on 4 vCPUs (Intel Xeon).", "The learned potential PET-OMat, finite-difference Hessian to precondition DFT's relaxation, 3 runs (4 atoms): 7 to 10 s each on 4 vCPUs, summing to 26 s.", "VASP, MS2 relaxation, 2 runs (4 atoms, 3 steps): 2.0 min (7×7×7 k-mesh) and 2.9 min (6×6×6 k-mesh) on 4 vCPUs.", "VASP, MS2 relaxation (4 atoms, 2,000 k-points, 3 steps): 2.8 min on 16 vCPUs (AMD EPYC).", "VASP, MS2 single point with band energies (4 atoms, 9×9×9 k-mesh, bands at 318 k-points): 6.1 min on 4 vCPUs (Intel Xeon).", "Together these used 93 vCPU-minutes."]}}